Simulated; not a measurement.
{"formula": "Pt3Bi2Se2", "space_group": "I2_13", "property": "Seebeck coefficient against doping and temperature", "of": {"carriers": "electrons"}, "method": {"name": "Boltzmann equation at a constant relaxation time, on r²SCAN's bands with spin–orbit coupling", "program": "The DFT code and BoltzTraP2 26.3.1", "known_error": "In our tests on six undoped semimetals at 300 K, it had the wrong sign in four, and missed the measured coefficients by 9 to 177 μV/K. In later tests with the DFT code on ScAs and WSi₂, whose bands overlap by over 1 eV, it had the right signs, and missed their small coefficients by up to 7 μV/K. Our only test on a doped crystal whose bands overlap by over 0.1 eV in r²SCAN was Cu₃SbSe₄, which is really a semiconductor, and there it missed measured coefficients by up to 340 μV/K."}, "notes": ["Each mass is that of one parabolic band with as many electrons and the same conductivity or Seebeck coefficient. Those are of the electrons alone, and count the undoped crystal's own among them.", "While one sign of carrier conducts, the coefficient depends on how the relaxation time changes with energy, and not on its length. The second set of values has scattering in proportion to the density of states, which in doped crystals missed measurements by more, nearly always falling short, and sometimes had the wrong sign. Among undoped semimetals it had the measured sign in CoSi, NbP, NbAs, TaAs and ScAs, but on r²SCAN's bands not in Fe₂VAl.", "Doping only moves the Fermi level in the static crystal's bands, which is crude at 10²¹ per cm³. Phonon drag and polarons are left out, and whether the crystal can be so doped or so heated isn't calculated."], "caution": "Some of these results are doubtful; see the notes after them.", "structure": {"cell": {"a": 8.608}, "sites": [["Pt", "12b", 0.2969, 0, 0.25], ["Bi", "8a", 0.0173, 0.0173, 0.0173], ["Se", "8a", 0.2821, 0.2821, 0.2821]], "relaxed_in": "r²SCAN", "starting_structure": "a calculated one from the Materials Project"}, "values": {"net_doping_per_cm3": [1e+18, 1e+19, 1e+20, 1e+21], "seebeck_coefficient_microvolt_per_K": {"300 K": [-7, -7, -7, -3], "600 K": [-11, -11, -10, -4], "900 K": [-13, -13, -12, -5]}, "seebeck_coefficient_with_scattering_by_density_of_states_microvolt_per_K": {"300 K": [0, 1, 2, 15], "600 K": [-4, -3, -2, 7], "900 K": [-11, -11, -10, -1]}, "conductivity_over_relaxation_time_1e18_per_ohm_m_s": {"300 K": [140, 140, 140, 150], "600 K": [140, 140, 140, 150], "900 K": [140, 140, 140, 150]}, "undoped_seebeck_coefficient_microvolt_per_K": {"300 K": -7, "600 K": -11, "900 K": -13}, "undoped_seebeck_coefficient_with_scattering_by_density_of_states_microvolt_per_K": {"300 K": 0, "600 K": -4, "900 K": -11}, "undoped_conductivity_over_relaxation_time_1e18_per_ohm_m_s": {"300 K": 140, "600 K": 140, "900 K": 140}, "undoped_carriers_of_each_sign_per_cm3": {"300 K": 1.2e+21, "600 K": 1.3e+21, "900 K": 1.4e+21}, "fermi_level_above_the_conduction_band_bottom_eV": {"300 K": [0.54, 0.54, 0.55, 0.63], "600 K": [0.53, 0.53, 0.54, 0.62], "900 K": [0.53, 0.53, 0.54, 0.62]}, "conductivity_mass_in_electron_masses": {"300 K": [0.49, 0.49, 0.5, 0.63], "600 K": [0.54, 0.54, 0.55, 0.67], "900 K": [0.61, 0.61, 0.62, 0.73]}, "seebeck_mass_in_electron_masses": {"300 K": [0.99, 0.99, 0.96, 0.77], "600 K": [0.95, 0.95, 0.93, 0.72], "900 K": [0.87, 0.87, 0.86, 0.69]}, "highest_power_factor_over_relaxation_time_1e10_W_per_m_K2_s": {"300 K": 0.68, "600 K": 1.7, "900 K": 2.3}, "doping_at_that_power_factor_per_cm3": {"300 K": 1e+17, "600 K": 1e+17, "900 K": 1e+17}, "seebeck_coefficient_at_that_power_factor_microvolt_per_K": {"300 K": -7, "600 K": -11, "900 K": -13}, "overlap_of_these_bands_eV": 1.71}, "ground_state": {"method": "r²SCAN", "program": "dft", "energy_above_hull_meV_per_atom": 22, "magnetic_order": "none"}, "notes_on_the_results": {"notes": ["The undoped crystal's own electrons and holes change the coefficient by 10 μV/K or more up to 10²¹ per cm³ at 300 K, up to 10²¹ at 600 K and up to 10²¹ at 900 K, and the second set's often at heavier doping and lower temperature too. Those values hang on the overlap, and on giving electrons and holes the same relaxation time. r²SCAN can close a real gap. HSE06 gives these bands no gap.", "The bands have an overlap of 1.71 eV, against an overlap of 1.71 eV without spin–orbit coupling. A narrow gap or an overlap can change much with the method, and these results with it.", "Within 0.3 eV of their bottom, the conduction bands have minima at a point near k = (0.93, 0.05, 0.05) (one valley, in one spin–orbit branch) and at H (one valley, in one spin–orbit branch, 0.02 eV higher). Here k is in the reciprocal axes of the conventional cell. Valleys with a barrier of under 15 meV between them count as one. Where the coupling parts the spins, a valley that is named for a point may lie beside it.", "BoltzTraP2 interpolated the bands from 584 k-points that symmetry leaves distinct, and misses further points in and around the overlap by about 3 meV.", "If the real crystal has a gap, even HSE06 may leave it too narrow or closed, since the structure was relaxed without one, which can move the bonds that set it.", "The undoped values hang on the overlap, and the coefficient above all on the assumption that electrons and holes have the same relaxation time.", "The highest power factor is sought among the dopings of 10¹⁷ to 10²¹ per cm³ that give the coefficient the carriers' own sign, and leave the Fermi level within 0.5 eV of the overlap. At 300, 600 and 900 K it is still rising at one of those limits. At 300, 600 and 900 K its coefficient is under 100 μV/K in size, so the carriers' own conduction of heat would leave a poor thermoelectric.", "The remaining notes are on the crystal's structure and ground state.", "Learned potentials relaxed some other structures of this formula and put them higher, and DFT didn't calculate them, so one may still be lower."]}, "run_times": {"this_property": ["r²SCAN+SOC single point with band energies, 6 runs (14 atoms, 6×6×6 k-mesh): from 35 s (bands at 11 k-points) to 2.4 min (bands at 135 k-points) on 16 vCPUs (AMD EPYC), summing to 10 min.", "BoltzTraP2, band interpolation and Boltzmann transport (14 atoms, 36 bands, 584 irreducible k-points): 11 s on 4 vCPUs (Intel Xeon).", "BoltzTraP2, band interpolation and search for valleys (14 atoms, 36 bands, 584 irreducible k-points): 6 s on 4 vCPUs (Intel Xeon).", "Together these used 2.7 vCPU-hours."]}}